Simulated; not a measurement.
{"formula": "Ti9SnO20", "space_group": "C2/m", "property": "spin–orbit splittings at the band edges", "method": {"name": "r²SCAN with spin–orbit coupling", "program": "dft", "known_error": "In our tests on 11 semiconductors with no atom heavier than tellurium, r²SCAN's split-off energies were typically 5% under the measured ones (in Carrier and Wei, arXiv:cond-mat/0403409), while its gaps are usually too narrow, and its spin splittings have had only one test against measurement (Sakano et al., arXiv:1205.3005)."}, "notes": ["The bands, and so the gap, were made self-consistent with spin–orbit coupling, with no atom moved.", "The crystal has an inversion, which with time reversal keeps every level twofold, so no band's spins are split.", "But for a few atoms, the crystal's cell is nearly 5 copies of a smaller one. The smaller cell's bands and phonon branches are folded into this one's zone, so a gap may be direct, or a state or mode lie at Γ, only by that folding.", "Coordinates of k are in the reciprocal axes of the conventional cell.", "The remaining notes are on the crystal's structure and ground state.", "The gap in r²SCAN is typically 20 to 30% too narrow, by our tests."], "values": {"r²SCAN_gap_without_the_coupling_eV": 2.27, "r²SCAN_gap_with_the_coupling_eV": 2.27, "valence_top_at": "Γ", "conduction_bottom_at": "zone-boundary point k = (1, 0, 0)", "valence_spin_splitting_meV": 0, "valence_spin_splitting_coefficient_α_eV_Å": 0, "conduction_spin_splitting_meV": 0, "conduction_spin_splitting_coefficient_α_eV_Å": 0}, "structure": {"cell": {"a": 13.591, "b": 6.521, "c": 7.188, "beta": 94.26}, "sites": [["Ti", "2a", 0, 0, 0], ["Ti", "4i", 0.2007, 0, 0.189], ["Ti", "4i", 0.2067, 0, 0.6928], ["Ti", "4i", 0.4005, 0, 0.4037], ["Ti", "4i", 0.3999, 0, 0.906], ["Sn", "2c", 0, 0, 0.5], ["O", "4g", 0, 0.3058, 0], ["O", "4i", 0.0625, 0, 0.2503], ["O", "4i", 0.139, 0, 0.9441], ["O", "4i", 0.2603, 0, 0.4545], ["O", "4i", 0.3383, 0, 0.1401], ["O", "4i", 0.4611, 0, 0.6543], ["O", "8j", 0.1054, 0.201, 0.6063], ["O", "8j", 0.1989, 0.3051, 0.1995]], "relaxed_in": "r²SCAN", "starting_structure": "a calculated one from the Materials Project"}, "ground_state": {"method": "r²SCAN", "program": "dft", "energy_above_hull_meV_per_atom": 23, "magnetic_order": "none"}, "notes_on_the_results": {"notes": ["Without the coupling, neither edge is a threefold level that lies clear of the other bands, so no split-off energy is given."]}, "run_times": {"this_property": ["r²SCAN+SOC single point with band energies (30 atoms, 36 k-points, with a search for the band edges over many further k-points): 29 s on 16 vCPUs (AMD EPYC)."]}}